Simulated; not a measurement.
{"formula": "YPt2Si2", "space_group": "I4/mmm", "property": "relaxed structure and formation energy", "method": {"name": "r²SCAN", "program": "our DFT code", "known_error": "On alloys and other crystals with few anions or none in our tests, it missed measured formation enthalpies by 0.05 eV per atom and volumes by 1.5% on average. Its competing phases and elements may have used one too. Put on one zero, their energies agreed within 0.13 meV per atom in nine of ten, but about one magnetic run in fifty ended in another state."}, "notes": ["A learned potential took the relaxation's first steps, and DFT finished it. No distortion of lower symmetry was looked for, except any that an order of spins or orbitals brings, so the crystal may be unstable against one.", "The values with spin–orbit coupling rest on a further run, with no atom moved. All the others leave it out. In our tests on six compounds, our DFT code and VASP differed by 0.01 eV per atom on average in the coupling's effect on the formation energy.", "The hull is built from a list of measured and predicted phases of these elements, in the same method. Most of those were relaxed by a learned potential and then loosely by DFT, which in a few left the potential's cell as it was.", "In our tests the cohesive energies of 22 transition metals missed by 0.4 eV per atom on average, and a compound carries its elements' errors in proportion.", "The states at the Fermi level are averaged over about 0.1 eV.", "The formation energy is relative to hcp Y (ferromagnetic in r²SCAN, unlike the real metal; the moments lower it by about 40 meV per atom), fcc Pt and diamond Si.", "A real form can lie above another if it is made at high pressure or temperature. DFT can also misrank two forms, as r²SCAN puts rutile above anatase, and hcp Co above bcc."], "caution": "Some of these results are doubtful; see the notes after them.", "values": {"formation_energy_eV_per_atom": -1.094, "energy_above_hull_meV_per_atom": 73, "cohesive_energy_eV_per_atom": 6.06, "band_gap_eV": 0.0, "states_at_fermi_level_per_eV_per_atom": 0.54, "unenhanced_sommerfeld_coefficient_mJ_per_K2_per_mol_of_atoms": 1.27, "density_g_per_cm3": 10.39, "volume_Å3_per_atom": 17.1, "magnetic_order": "none", "formation_energy_with_spin_orbit_eV_per_atom": -1.077, "band_gap_with_spin_orbit_eV": 0.0, "states_at_fermi_level_with_spin_orbit_per_eV_per_atom": 0.51, "dimensions_of_bonding": 3, "is_polar": false, "nearest_neighbours_Å": {"Si–Si": 2.33, "Pt–Si": 2.45, "Y–Si": 3.17}, "neighbours": {"Y": "8 Si at 3.17 Å and 8 Pt at 3.22 Å [2 more Si at 3.75 Å]", "Pt": "4 Si at 2.45 Å, 4 Pt at 2.95 Å and 4 Y at 3.22 Å", "Si": "1 Si at 2.33 Å, 4 Pt at 2.45 Å and 4 Y at 3.17 Å [1 more Y at 3.75 Å]"}, "lowest_mixture_of_other_formulas": [{"formula": "Y2Pt3Si5", "space_group": "Ibam", "share_of_atoms": 0.4, "formation_energy_eV_per_atom": -1.024, "structure_is_by_analogy": true}, {"formula": "YPt3Si2", "space_group": "C2/m", "share_of_atoms": 0.32, "formation_energy_eV_per_atom": -1.109, "structure_is_from": "Alexandria"}, {"formula": "Y5Pt9Si7", "space_group": "P-6", "share_of_atoms": 0.28, "formation_energy_eV_per_atom": -1.213, "structure_is_by_analogy": true}], "energy_above_that_mixture_meV_per_atom": 10}, "measured": ["Measured on Pt2Si2Y (P4/nmm): band gap 0 eV (a metal, no gap)."], "structure": {"cell": {"a": 4.172, "c": 9.828}, "sites": [["Y", "2a", 0, 0, 0], ["Pt", "4d", 0, 0.5, 0.25], ["Si", "4e", 0, 0, 0.3814]], "relaxed_in": "r²SCAN", "before_relaxation": {"source": "a calculated one from the Materials Project", "space_group": "I4/mmm", "cell": {"a": 4.186, "c": 9.932}, "sites": [["Y", "2a", 0, 0, 0], ["Pt", "4d", 0, 0.5, 0.25], ["Si", "4e", 0, 0, 0.3826]]}}, "notes_on_the_results": {"notes": ["In a separate calculation of its elastic constants at 0 K, a strain lowered the structure's energy, so it came out mechanically unstable. These values are for it undistorted.", "The crystal lies 73 meV per atom above another structure of this formula, one from the Materials Project in space group P4/nmm. That structure has a formation energy of −1.167 eV per atom and 17.1 Å³ per atom, and is listed with 10 atoms in its primitive cell. On its own mesh of k-points, that structure's gap is zero in r²SCAN. The Materials Project or the COD lists a sample in that space group.", "The relaxed crystal is itself among the listed phases, one from the Materials Project, and the Materials Project or the COD lists a sample in its space group.", "No lower state came from starting with parallel or opposed spins."]}, "run_times": {"relaxation_and_ground_state": ["Our DFT code, r²SCAN single point, 13 runs: from 5 s (5 atoms, 400 k-points, light settings) to 19 s (10 atoms, 216 k-points, spin-polarised, light settings) on 4 vCPUs, summing to 2.1 min.", "Our DFT code, r²SCAN relaxation (5 atoms, 512 k-points, 5 steps): 9 s on 4 vCPUs (Intel Xeon).", "Our DFT code, r²SCAN single point with band energies (5 atoms, 512 k-points, bands at 284 k-points): 14 s on 4 vCPUs (AMD EPYC).", "Our DFT code, r²SCAN single point with density of states (5 atoms, 243 k-points, 1,944-point k-mesh for the density of states): 8 s on 4 vCPUs (Intel Xeon).", "Our DFT code, r²SCAN+SOC single point with density of states (5 atoms, 243 k-points, 1,944-point k-mesh for the density of states): 9 s on 16 vCPUs (AMD EPYC).", "Together these used 13 vCPU-minutes."]}}